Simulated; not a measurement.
{"formula": "Pd2As", "space_group": "Cmc2_1", "property": "Seebeck coefficient against doping and temperature", "of": {"carriers": "electrons"}, "method": {"name": "Boltzmann equation at a constant relaxation time, on HSE06's bands with spin–orbit coupling, as our own script fitted them to its levels and r²SCAN's", "program": "The DFT code and BoltzTraP2 26.3.1", "known_error": "In our tests on five undoped semimetals at 300 K, it had the wrong sign in two, and missed the measured coefficients by 8 to 79 μV/K, while it gave another, Fe₂VAl, a false gap of about 1 eV. In later tests with the DFT code on ScAs and WSi₂, whose bands overlap by over 1 eV, it had the right signs, and missed their small coefficients by up to 7 μV/K. Our only test on a doped crystal whose bands overlap by over 0.1 eV in r²SCAN was Cu₃SbSe₄, which is really a semiconductor, and there it missed measured coefficients by up to 370 μV/K. Our checks add no k-points between the lines that a note describes, so a value can occasionally be off by several times what they show, above all where many bands cross near an edge, as in a supercell."}, "notes": ["Each mass is that of one parabolic band with as many electrons and the same conductivity or Seebeck coefficient. Those are of the electrons alone, and count the undoped crystal's own among them.", "The values without an axis are for grains of all orientations side by side.", "While one sign of carrier conducts, the coefficient depends on how the relaxation time changes with energy, and not on its length. The second set of values has scattering in proportion to the density of states, which in doped crystals missed measurements by more, nearly always falling short, and sometimes had the wrong sign. Among undoped semimetals it had the measured sign in CoSi, NbP, NbAs, TaAs and ScAs, but on r²SCAN's bands not in Fe₂VAl.", "Doping only moves the Fermi level in the static crystal's bands, which is crude at 10²¹ per cm³. Phonon drag and polarons are left out, and whether the crystal can be so doped or so heated isn't calculated."], "caution": "Some of these results are doubtful; see the notes after them.", "structure": {"cell": {"a": 3.384, "b": 16.879, "c": 6.575}, "sites": [["Pd", "4a", 0, 0.04, 0], ["Pd", "4a", 0, 0.1677, 0.3727], ["Pd", "4a", 0, 0.3233, 0.5218], ["Pd", "4a", 0, 0.4161, 0.159], ["As", "4a", 0, 0.2016, 0.7533], ["As", "4a", 0, 0.4414, 0.7866]], "relaxed_in": "r²SCAN", "starting_structure": "a measured one from the Crystallography Open Database"}, "values": {"net_doping_per_cm3": [1e+18, 1e+19, 1e+20, 1e+21], "seebeck_coefficient_microvolt_per_K": {"300 K": [-5, -5, -5, -2], "600 K": [-4, -4, -4, -3], "900 K": [0, 0, 0, -3]}, "seebeck_coefficient_with_scattering_by_density_of_states_microvolt_per_K": {"300 K": [4, 4, 5, 6], "600 K": [1, 1, 2, 6], "900 K": [-4, -4, -3, 0]}, "seebeck_coefficient_by_axis_microvolt_per_K": {"a": {"300 K": [-7, -7, -8, -7], "600 K": [-6, -6, -7, -9], "900 K": [-2, -2, -3, -9]}, "b": {"300 K": [-2, -2, -1, 5], "600 K": [1, 1, 1, 7], "900 K": [6, 6, 6, 8]}, "c": {"300 K": [-7, -7, -7, -3], "600 K": [-7, -7, -7, -7], "900 K": [-3, -3, -4, -7]}}, "conductivity_over_relaxation_time_1e18_per_ohm_m_s": {"300 K": [200, 200, 200, 210], "600 K": [200, 200, 200, 210], "900 K": [200, 200, 200, 210]}, "conductivity_over_relaxation_time_by_axis_1e18_per_ohm_m_s": {"a": {"300 K": [210, 210, 210, 220], "600 K": [210, 210, 210, 220], "900 K": [220, 220, 220, 220]}, "b": {"300 K": [210, 210, 210, 210], "600 K": [200, 200, 200, 200], "900 K": [200, 200, 200, 200]}, "c": {"300 K": [190, 190, 190, 200], "600 K": [190, 190, 190, 200], "900 K": [200, 200, 200, 200]}}, "undoped_seebeck_coefficient_microvolt_per_K": {"300 K": -5, "600 K": -4, "900 K": 0}, "undoped_seebeck_coefficient_with_scattering_by_density_of_states_microvolt_per_K": {"300 K": 4, "600 K": 1, "900 K": -4}, "undoped_seebeck_coefficient_by_axis_microvolt_per_K": {"a": {"300 K": -7, "600 K": -6, "900 K": -2}, "b": {"300 K": -2, "600 K": 1, "900 K": 6}, "c": {"300 K": -7, "600 K": -7, "900 K": -3}}, "undoped_conductivity_over_relaxation_time_1e18_per_ohm_m_s": {"300 K": 200, "600 K": 200, "900 K": 200}, "undoped_conductivity_over_relaxation_time_by_axis_1e18_per_ohm_m_s": {"a": {"300 K": 210, "600 K": 210, "900 K": 220}, "b": {"300 K": 210, "600 K": 200, "900 K": 200}, "c": {"300 K": 190, "600 K": 190, "900 K": 200}}, "undoped_carriers_of_each_sign_per_cm3": {"300 K": 1.1e+21, "600 K": 1.2e+21, "900 K": 1.3e+21}, "fermi_level_above_the_conduction_band_bottom_eV": {"300 K": [0.45, 0.45, 0.46, 0.52], "600 K": [0.45, 0.45, 0.46, 0.52], "900 K": [0.45, 0.45, 0.46, 0.52]}, "conductivity_mass_in_electron_masses": {"300 K": [0.25, 0.25, 0.25, 0.31], "600 K": [0.28, 0.28, 0.28, 0.34], "900 K": [0.32, 0.32, 0.32, 0.38]}, "seebeck_mass_in_electron_masses": {"300 K": [1.0, 1.0, 1.0, 0.74], "600 K": [0.96, 0.96, 0.95, 0.8], "900 K": [0.94, 0.94, 0.93, 0.87]}, "highest_power_factor_over_relaxation_time_1e10_W_per_m_K2_s": {"300 K": 0.57, "600 K": null, "900 K": null}, "doping_at_that_power_factor_per_cm3": {"300 K": 1e+17, "600 K": null, "900 K": null}, "seebeck_coefficient_at_that_power_factor_microvolt_per_K": {"300 K": -5, "600 K": null, "900 K": null}, "overlap_of_these_bands_eV": 0.86}, "ground_state": {"method": "r²SCAN", "program": "dft", "energy_above_hull_meV_per_atom": 1, "magnetic_order": "none"}, "notes_on_the_results": {"notes": ["The bands are r²SCAN's, corrected by a fit to HSE06's own levels at 54 k-points. Near the edges the fit misses a point that is left out of it by about 18 meV, on average.", "The bands have an overlap of 0.86 eV, against an overlap of 0.69 eV in r²SCAN with spin–orbit coupling. A narrow gap or an overlap can change much with the method, and these results with it.", "Within 0.3 eV of their bottom, the conduction bands have minima at a point near k = (0.26, 0, 0) (2 valleys, in one spin–orbit branch), at a point near k = (0.26, 0, 0) (2 valleys, in one spin–orbit branch, 0.02 eV higher), at a point near k = (0.24, 1, 0.25) (4 valleys, in one spin–orbit branch, 0.09 eV higher), at a point near k = (0.23, 0.99, 0.27) (4 valleys, in one spin–orbit branch, 0.11 eV higher) and further off at other points. Here k is in the reciprocal axes of the conventional cell. Valleys with a barrier of under 15 meV between them count as one. Where the coupling parts the spins, a valley that is named for a point may lie beside it. Where two bands cross, the interpolation can make the crossing look like a valley.", "The sums count the calculated bands' states within 1.2 eV of the band edges, with BoltzTraP2's limit on the Fermi function's argument (fd._FD_XMAX) set to 60. For the second set, our script finds the mean squared velocity at each energy in bins of 0.005 meV, on up to eight randomly shifted k-meshes.", "BoltzTraP2 interpolated the bands from 2,457 k-points that symmetry leaves distinct, and misses further points near the edges by about 3 meV. The crystal's lattice planes lie up to 8.4 Å apart, so each k-point near a band edge was put on a line of 16 across the zone, at right angles to those planes. As a check, the sums were repeated with lines of half as many, and with a Fourier series that is smoother from one line to the next, and on a coarser mesh of the interpolated bands, each time with other random shifts. That changes the given tables of Seebeck coefficients and conductivities by 1% or less, with a coefficient's size taken as at least 86 μV/K and at most 500. Any that it changes by over 5%, or doesn't give, is null, as is an axis's coefficient wherever its conductivity is. So is any mass or power factor that rests on one, or itself changes by over 10%, or whose best doping isn't settled.", "If the real crystal has a gap, even HSE06 may leave it too narrow or closed, since the structure was relaxed without one, which can move the bonds that set it.", "The undoped crystal's own electrons and holes change the coefficient by 10 μV/K or more up to 10²¹ per cm³ at 300 K, up to 10²¹ at 600 K and up to 10²¹ at 900 K, and the second set's often at heavier doping and lower temperature too. Those values hang on the overlap, and on giving electrons and holes the same relaxation time.", "The undoped values hang on the overlap, and the coefficient above all on the assumption that electrons and holes have the same relaxation time. At 300 and 600 K the two sets disagree even in its sign, so the bands alone don't settle it.", "The highest power factor is sought among the dopings of 10¹⁷ to 10²¹ per cm³ that give the coefficient the carriers' own sign, and leave the Fermi level within 0.5 eV of the overlap. At 300 K it is still rising at one of those limits. At 300 K its coefficient is under 100 μV/K in size, so the carriers' own conduction of heat would leave a poor thermoelectric."]}, "run_times": {"this_property": ["r²SCAN+SOC single point with band energies, 18 runs (12 atoms, 320 k-points): from 47 s (bands at 47 k-points) to 82 s (bands at 64 k-points) on 16 vCPUs (AMD EPYC), summing to 21 min.", "Gaussian-process model of a hybrid's correction to the bands, 4 runs: 3 to 5 s each on 4 vCPUs (AMD EPYC), summing to 15 s.", "HSE06+SOC single point with band energies, 7 runs (12 atoms, 36 k-points, bands at 6 k-points, light settings): 2.0 to 2.5 min each on 32 vCPUs (AMD EPYC), summing to 16 min.", "r²SCAN+SOC single point with band energies, 22 runs (12 atoms, 320 k-points): from 87 s to 4.0 min (both of those: bands at 75 k-points) on 16 vCPUs (Intel Xeon), summing to 53 min.", "BoltzTraP2, band interpolation and Boltzmann transport, 2 runs (12 atoms, 26 bands, 2,457 irreducible k-points): 2.7 to 4.2 min each on 16 vCPUs.", "BoltzTraP2, band interpolation and Boltzmann transport, 2 runs (12 atoms, 26 bands): 1.7 min (2,457 irreducible k-points) and 2.7 min (2,013 irreducible k-points) on 4 vCPUs (AMD EPYC).", "BoltzTraP2, band interpolation and search for valleys (12 atoms, 26 bands, 810 irreducible k-points): 39 s on 4 vCPUs (AMD EPYC).", "Together these used 30 vCPU-hours."]}}